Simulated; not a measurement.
{"formula": "Ba2UO2(PO4)2", "space_group": "P-1", "property": "Seebeck coefficient against doping and temperature", "of": {"carriers": "electrons"}, "method": {"name": "Boltzmann equation at a constant relaxation time, on HSE06's bands with spin–orbit coupling, as our own script fitted them to its levels and r²SCAN's", "program": "The DFT code and BoltzTraP2 26.3.1", "known_error": "In our only tests with gaps over 1 eV in r²SCAN, on three oxides and TiCoSb, whose gaps reach 2.2 eV, it fell short of all 14 measured coefficients, typically by a third. Our checks add no k-points between the lines that a note describes, so a value can occasionally be off by several times what they show, above all where many bands cross near an edge, as in a supercell."}, "notes": ["Each mass is that of one parabolic band with as many electrons and the same conductivity or Seebeck coefficient.", "While one sign of carrier conducts, the coefficient depends on how the relaxation time changes with energy, and not on its length. The second set of values has scattering in proportion to the density of states, which in doped crystals missed measurements by more, nearly always falling short, and sometimes had the wrong sign.", "The highest power factor is sought among the dopings of 10¹⁷ to 10²¹ per cm³ that give the coefficient the carriers' own sign, and leave the Fermi level within 0.5 eV of the gap.", "Doping only moves the Fermi level in the static crystal's bands, which is crude at 10²¹ per cm³. Phonon drag and polarons are left out, and whether the crystal can be so doped or so heated isn't calculated.", "The remaining notes are on the crystal's structure and ground state.", "Where empty 5f levels set the gap, that in r²SCAN can be far narrower than a hybrid functional's, and we haven't tested it against measurement.", "With spin–orbit coupling a gap in r²SCAN is usually too narrow, so it needn't be nearer the real one than the gap without."], "caution": "Some of these results are doubtful; see the notes after them.", "values": {"net_doping_per_cm3": [1e+18, 1e+19, 1e+20, 1e+21], "seebeck_coefficient_microvolt_per_K": {"300 K": [-775, -576, -377, -171], "600 K": [-790, -591, -392, -187], "900 K": [-800, -602, -403, -199]}, "seebeck_coefficient_with_scattering_by_density_of_states_microvolt_per_K": {"300 K": [-777, -579, -380, -172], "600 K": [-789, -590, -391, -185], "900 K": [-799, -600, -401, -196]}, "seebeck_coefficient_by_axis_microvolt_per_K": {"best conducting": {"300 K": [-775, -576, -377, -171], "600 K": [-789, -590, -391, -186], "900 K": [-799, -600, -401, -197]}, "second": {"300 K": [-772, -574, -375, -169], "600 K": [-799, -601, -402, -199], "900 K": [-815, -617, -418, -216]}, "third": {"300 K": [-779, -580, -381, -176], "600 K": [-812, -613, -415, -213], "900 K": [-825, -627, -428, -226]}}, "conductivity_over_relaxation_time_1e18_per_ohm_m_s": {"300 K": [8e-05, 0.00079, 0.0079, 0.07], "600 K": [3.8e-05, 0.00038, 0.0037, 0.034], "900 K": [2.3e-05, 0.00023, 0.0023, 0.021]}, "conductivity_over_relaxation_time_by_axis_1e18_per_ohm_m_s": {"best conducting": {"300 K": [0.00022, 0.0022, 0.022, 0.19], "600 K": [0.00011, 0.0011, 0.01, 0.093], "900 K": [6.4e-05, 0.00064, 0.0064, 0.058]}, "second": {"300 K": [1.2e-05, 0.00012, 0.0012, 0.011], "600 K": [6.1e-06, 6.1e-05, 0.0006, 0.0055], "900 K": [4e-06, 4e-05, 0.0004, 0.0036]}, "third": {"300 K": [4.7e-06, 4.7e-05, 0.00046, 0.0041], "600 K": [2.5e-06, 2.5e-05, 0.00025, 0.0023], "900 K": [1.7e-06, 1.7e-05, 0.00017, 0.0016]}}, "fermi_level_above_the_conduction_band_bottom_eV": {"300 K": [-0.22, -0.16, -0.1, -0.04], "600 K": [-0.45, -0.33, -0.22, -0.09], "900 K": [-0.7, -0.52, -0.34, -0.16]}, "conductivity_mass_in_electron_masses": {"300 K": [350, 350, 360, 410], "600 K": [740, 740, 750, 840], "900 K": [1200, 1200, 1200, 1300]}, "seebeck_mass_in_electron_masses": {"300 K": [8.8, 8.8, 8.7, 7.4], "600 K": [5.0, 5.0, 4.9, 4.3], "900 K": [3.6, 3.6, 3.5, 3.2]}, "highest_power_factor_over_relaxation_time_1e10_W_per_m_K2_s": {"300 K": 0.21, "600 K": 0.12, "900 K": 0.083}, "doping_at_that_power_factor_per_cm3": {"300 K": 7e+20, "600 K": 8e+20, "900 K": 9e+20}, "seebeck_coefficient_at_that_power_factor_microvolt_per_K": {"300 K": -203, "600 K": -205, "900 K": -206}, "gap_of_these_bands_eV": 3.99}, "structure": {"cell": {"a": 6.755, "b": 8.674, "c": 9.163, "alpha": 105.51, "beta": 94.42, "gamma": 110.27}, "sites": [["Ba", "2i", 0.15, 0.0455, 0.2609], ["Ba", "2i", 0.1844, 0.5803, 0.8066], ["U", "2i", 0.4974, 0.7462, 0.2876], ["P", "2i", 0.2089, 0.821, 0.5298], ["P", "2i", 0.2258, 0.3086, 0.0364], ["O", "2i", 0.0019, 0.8086, 0.9617], ["O", "2i", 0.0572, 0.7212, 0.6154], ["O", "2i", 0.1426, 0.7391, 0.3517], ["O", "2i", 0.2071, 0.008, 0.5735], ["O", "2i", 0.2471, 0.5017, 0.1016], ["O", "2i", 0.2546, 0.2855, 0.8656], ["O", "2i", 0.3934, 0.2733, 0.1268], ["O", "2i", 0.4421, 0.834, 0.5619], ["O", "2i", 0.4133, 0.388, 0.6269], ["O", "2i", 0.4298, 0.8676, 0.1735]], "relaxed_in": "r²SCAN", "starting_structure": "a measured one from the Crystallography Open Database"}, "ground_state": {"method": "r²SCAN", "program": "dft", "energy_above_hull_meV_per_atom": 0, "magnetic_order": "none"}, "notes_on_the_results": {"notes": ["Those differ slightly, which adds to the error of any difference between the runs, and can by itself fail a check.", "The electrons are so heavy that they may hop rather than move in bands, which the calculation assumes.", "The bands are r²SCAN's, corrected by a fit to HSE06's own levels at 37 k-points. Near the edges the fit misses a point that is left out of it by about 4 meV, on average.", "The bands have a gap of 3.99 eV, against a gap of 2.30 eV in r²SCAN with spin–orbit coupling. HSE06 places f bands only roughly, so these results would be unreliable if the narrow f bands of U lay near a band edge, which this calculation doesn't tell.", "Within 0.3 eV of their bottom, the conduction bands have minima at the zone-boundary point k = (0, 0, 0.5) (one valley), at Γ (one valley, 0.03 eV higher), at Γ (one valley, 0.12 eV higher) and at the zone-boundary point k = (0, 0.5, 0) (one valley, 0.14 eV higher). Here k is in the reciprocal axes of the conventional cell. Valleys with a barrier of under 15 meV between them count as one. Where two bands cross, the interpolation can make the crossing look like a valley.", "The electrons are so heavy that their band is probably the f band of U, so these values are unreliable.", "The sums count the calculated bands' states within 1.2 eV of the band edges, with BoltzTraP2's limit on the Fermi function's argument (fd._FD_XMAX) set to 60. For the second set, our script finds the mean squared velocity at each energy in bins of 0.005 meV, on up to eight randomly shifted k-meshes.", "BoltzTraP2 interpolated the bands from 388 k-points that symmetry leaves distinct, and misses further points near the edges by about 1 meV. The crystal's lattice planes lie up to 8.7 Å apart, so each k-point near a band edge was put on a line of 16 across the zone, at right angles to those planes. As a check, the sums were repeated with lines of half as many, and with a Fourier series that is smoother from one line to the next, each time with other random shifts. That changes the given tables of Seebeck coefficients and conductivities by 4% or less, with a coefficient's size taken as at least 86 μV/K and at most 500.", "The values without an axis are for grains of all orientations side by side. In so low a symmetry the axes are the conductivity's principal ones, which are found anew at each doping and temperature. It can conduct under 5% as well along the third as it does at best, so the coefficient there is of little use."]}, "run_times": {"this_property": ["r²SCAN+SOC single point with band energies, 4 runs (30 atoms, 36 k-points): from 24 s (bands at 4 k-points) to 2.2 min (bands at 40 k-points) on 16 vCPUs, summing to 4.0 min.", "Gaussian-process model of a hybrid's correction to the bands, 3 runs: 1 to 2 s each on 4 vCPUs (AMD EPYC), summing to 5 s.", "HSE06+SOC single point with band energies, 5 runs (30 atoms, 12 k-points, bands at 6 k-points, light settings): 10 to 19 min each on 32 vCPUs (Intel Xeon), summing to 69 min.", "r²SCAN+SOC single point with band energies, 5 runs (30 atoms, 36 k-points): from 9.6 min to 23 min (both of those: bands at 69 k-points) on 16 vCPUs (Intel Xeon), summing to 88 min.", "BoltzTraP2, band interpolation and Boltzmann transport, 3 runs (30 atoms, 22 bands): from 19 s (196 irreducible k-points) to 26 s (388 irreducible k-points) on 4 vCPUs (Intel Xeon), summing to 66 s.", "BoltzTraP2, band interpolation and search for valleys (30 atoms, 22 bands, 50 irreducible k-points): 2 s on 4 vCPUs (Intel Xeon).", "Together these used 61 vCPU-hours."]}}